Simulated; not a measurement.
{"formula": "Co3Pd3Pt2", "space_group": "Cmmm", "property": "magnetocrystalline anisotropy and orbital moments", "method": {"name": "r²SCAN with spin–orbit coupling, in the projected form, by second variation, summed by tetrahedra", "program": "dft", "known_error": "On 20 ferromagnetic metals in our tests, given their measured structures and orders, it had the measured easy direction for 16 and the anisotropy constant within a factor of two for 10, but another order can reverse its sign. r²SCAN has no unique form for spins that can tilt. On 60 random magnets with small cells, in the DFT code but with smearing, older PAW data and coarser k-meshes, the spin–orbit part in its multicollinear form, which we trust less, differed from the projected form's by a median of 21%, and had the other sign for 6. In the projected form, second variation came within 10% of self-consistent runs for 56 of the 58 of those that had both."}, "notes": ["The anisotropy field is 2K/M, the magnetic hardness is √(K/μ₀M²), and the bound on the energy product is for a coercivity as large as that field.", "With so heavy an element, second variation can be a third off a self-consistent result.", "The anisotropy is for 0 K, and includes the dipolar energy. We haven't tested the orbital moments against measurements.", "An element's sites are numbered as they come in the structure.", "The remaining notes are on the crystal's structure and ground state.", "r²SCAN puts the magnetic metals Cr, Fe and Co too low in energy beside many of their compounds, so one that has been made can seem unstable, most of all where that element is among its competing phases.", "r²SCAN can give a metal moments that are too large, or that the real one lacks, and can choose the wrong order."], "structure": {"cell": {"a": 7.608, "b": 7.812, "c": 3.717}, "sites": [["Co", "2a", 0, 0, 0], ["Co", "4j", 0, 0.2468, 0.5], ["Pd", "2b", 0.5, 0, 0], ["Pd", "4h", 0.2384, 0, 0.5], ["Pt", "4e", 0.25, 0.25, 0]], "relaxed_in": "r²SCAN", "starting_structure": "a calculated one from the Open Quantum Materials Database"}, "values": {"anisotropy_constant_MJ_per_m3": 1.87, "anisotropy_energy_meV_per_magnetic_atom": 0.43, "easy_axis": "b", "hard_axis": "c", "direction_is_clear_of_the_k_point_error": true, "anisotropy_field_T": 5.6, "magnetic_hardness_parameter": 1.82, "bound_on_the_energy_product_kJ_per_m3": 141, "spin_magnetisation_T": 0.84, "orbital_moments_μB": {"spins along b": {"Co1": 0.09, "Co2": 0.075, "Pd1": 0.017, "Pd2": 0.014, "Pt": 0.124}, "spins along a": {"Co1": 0.118, "Co2": 0.083, "Pd1": 0.018, "Pd2": 0.003, "Pt": 0.123}}}, "ground_state": {"method": "r²SCAN", "program": "dft", "energy_above_hull_meV_per_atom": 33, "magnetic_order": "ferromagnetic"}, "notes_on_the_results": {"notes": ["Spin–orbit coupling is added to the collinear state by second variation. In r²SCAN the spin moments within atomic spheres are Co1 2.24, Co2 2.22, Pd1 0.27, Pd2 0.29, Pt 0.41 μB. The magnetic atoms are taken to be those of Co1 and Co2.", "The easiest direction is b. Spins along a cost 0.43 meV per magnetic atom more, and along c, the hardest, 0.98. The barrier between the first two is K = 1.87 MJ/m³, to within about 0.12 from the k-points and how they are summed.", "In meV per magnetic atom, the energy along a less that along b is made of +0.370 from spin–orbit coupling in second variation with smearing, +0.046 from removing the smearing and +0.013 from the dipolar fields between the atoms (without a sample's shape). Half the change in each element's spin–orbit energy is Co +0.106, Pd −0.289, Pt +0.503. That splits what two elements cause together equally between them, and would add up to the first part if second order were exact.", "Orbital moments are means over a site's atoms, projected on orthogonalised (Löwdin) atomic orbitals, in second variation, and positive where parallel to the atom's spin.", "The dipolar part is summed over the spin density of the run without spin–orbit coupling. It leaves out each atom's field on itself, taking an atom to be all the points that lie nearest to it.", "In its projected form, r²SCAN sees the spin density only along the direction that is being tested, so a tilt of the spins away from that direction has no exchange field.", "The finest k-mesh has 11,664 points. The directions' energies are summed on it by tetrahedra, which have no smearing but converge more slowly with the k-mesh. The density, the spin and orbital moments and the elements' shares have a Gaussian smearing of 0.1 eV. The PAW data and the cutoff, of 627 eV, are the defaults of the DFT code."]}, "run_times": {"this_property": ["r²SCAN single point (8 atoms, 432 k-points, spin-polarised): 64 s on 8 vCPUs (Intel Xeon).", "NumPy and SciPy, dipolar sum over the spin density: 5 s on 8 vCPUs (Intel Xeon).", "r²SCAN single point with force-theorem magnetic anisotropy, continued from the converged state, 2 runs (8 atoms, 432 k-points, spin-polarised): 7.2 min (3,456-point k-mesh for the non-self-consistent bands) and 15 min (11,664-point k-mesh for the non-self-consistent bands) on 8 vCPUs (Intel Xeon).", "Together these used 3.1 vCPU-hours."]}}